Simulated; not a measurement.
{"film": "amorphous Ga–Zn oxide (Ga:Zn = 1:2)", "defect": "one H in an oxygen vacancy", "series": "Single H atoms in oxygen vacancies in amorphous Ga–Zn oxide (Ga:Zn = 1:2), from site to site", "method": "Plane-wave PAW DFT in our DFT code, at the one k-point (¼, ¼, ¼) and at the film's own fixed lattice. r²SCAN found the structures, with the middle of a smooth cutoff at 330 eV in the searches and then at 540 eV. HSE06, DD-PBE0 and HISS are single points at those structures, at 510 eV. DD-PBE0 has 1/ε∞ = 0.302 of exact exchange, by the film's calculated ε∞, and HISS is a double range-separated hybrid. An even number of electrons was relaxed without spin, and then tested for a lower magnetic state in r²SCAN, but in the hybrids only at saddles with a narrow gap. \"HSE06, relaxed\" is no single point, but has each structure converged again in HSE06. At each charge DFT relaxed starting structures about the site, and for a full shell that stayed there a learned potential proposed more. The lowest form at the site was taken, which needn't be the lowest in the cell. Where hops were searched, it then settled, step by step, into any lower minimum that it reaches with its electrons kept, either over less than 0.2 eV or, if that minimum is no hop away, by a way no higher than its lowest hop. Values are for the settled form unless they say otherwise. Only forms with the H on metal were searched, and a hydroxyl beside trapped electrons may lie lower. Further electrons count as the defect's if a metal within 4.2 Å of the H has a good share of them, so their trap may be a new bond beside it. Some starts at −1 moved metals or an O by 1 to 3 Å to make room for one, and how fast such a form arises is unknown. The learned potential followed up only the first round of those starts, and only where that gave a new or lower form. A formation energy has the Fermi level at the conduction edge, counts O from ½O₂ and H from ½H₂ at rest, and has Kumagai and Oba's correction for a charge's images. A level (q/q′) is the Fermi level at which those charges tie. Levels are counted from the same method's conduction edge in the perfect cell, with its atoms at rest, so a negative one is in the gap and a positive one in the band. That edge is at Γ, from a 2×2×2 mesh. Electrons that spread over more than a quarter of the atoms are the band's, and give no value. Atoms' shares and charges, lengths and harmonic wavenumbers are r²SCAN's. A free energy adds the ideal gas and three modes for each atom that comes or goes, and no other change in the film's vibrations or edges. To see whether the glass itself had relaxed, each full shell's form was undone, with any missing O put back in the best of up to 25 holes. A form one hop away wasn't, and may include such a gain. It's the end of one of the lowest few hops, and others may end lower. In, Ga and Zn count as bonded to O within 2.65, 2.35 and 2.5 Å, and to H within 2.45, 2.2 and 2.25. A bond to O is broken or made if it passes that by 0.15 Å on both sides. Coordinates are in Å from the O, the vacant site, the H or the middle of two H.", "film's_making": "The film is modelled by 7 cubic, periodic and stoichiometric cells of 156 atoms, with no surface and no hydrogen of their own. A learned potential cooled each from a melt, at 30 K/ps from 1,900 to 700 K, at no pressure. Most compositions were cooled more slowly, but those like this one then tend to crystallise. 1 more of this film's cells was dropped for beginning to crystallise. r²SCAN relaxed the cells to zero pressure, though a cube keeps a shear stress of about 1 GPa, and aged them: it put a vacancy (neutral, and +2) or a proton at each O, or a hydride beside each metal atom, relaxed, undid that and relaxed again, and kept any form that was over 0.04 eV lower with no O–O or metal–metal bond. A wider search can still find lower ones. A sputtered or ALD film isn't made so, and its structure may differ.", "known_errors": "At 34 sites r²SCAN's search was repeated with twice the effort and another seed. Of their 60 forms, 49 kept their energy within 0.05 eV. Seven came out lower, by up to 0.4 eV (about 30% of r²SCAN's gap), and four higher, by up to 0.75. Forms in five compositions were relaxed again in cells eight times as large, in r²SCAN at the lower cutoff and with no new search. Some bare vacancies then gave their electrons to the band, and fell by 0.4 to 1.5 eV (30% of r²SCAN's gap or more), so the small cell can hold forms that a film wouldn't. They were all three neutral ones whose filled level lay within 0.3 eV of the conduction edge, three of 13 from there to 0.7, and seven of nine at +1 within 0.6, but none of 13 deeper forms. With electrons kept at the defect, 39 levels moved by 0.05 eV (root mean square; 4% of that gap), and 81 formation energies by 0.06, but 20 others, in which more than five atoms move over 0.5 Å, by 0.18 (15%). At the same structures, 16 r²SCAN levels differed in VASP by 0.04 eV, and 40 formation energies by 0.07 (root mean squares; 3 and 5% of the gap). From each method's conduction edge, 29 levels lay on average 0.57 eV higher in r²SCAN than in the RPA with G₀W₀'s edge, and 0.40 higher in HSE06 (19 and 14% of G₀W₀'s gap). DD-PBE0's and HISS's differed from the RPA's by 2 and 5% of it (root mean squares), though their gaps are 17% wider. Those tests were made before starts that rearrange the film were added at −1. With about twice the starts, that form's energy then stayed within 0.05 eV at 11 of 16 sites, fell at two, by up to 0.7 eV (about half of r²SCAN's gap), and rose at three, by up to 0.5. In cells eight times as large, 20 forms with two electrons trapped beside one H were relaxed again too. Five of the nine whose filled level lay over r²SCAN's conduction edge or within 0.3 eV of it gave them to the band, but none of 11 deeper ones. With their electrons kept, their levels moved by 0.05 eV (root mean square; 3% of r²SCAN's gap). ", "lab_check": "We found no measured thermodynamic level or formation energy of this defect in an amorphous film, so those and their trends with composition are unchecked. In crystalline ZnO, r²SCAN makes H on an O site a shallow donor, as is observed. Five of hydrogen's harmonic wavenumbers in crystalline ZnO and In₂O₃ were 5.3% from measured ones in r²SCAN (root mean square, with the stretches' anharmonicity taken out), which just misses our bar of 5%. This defect's two were 8% low and 5% high. HSE06's gap of amorphous InGaZnO₄ is 21% under measured ones, and DD-PBE0's and HISS's are 8 to 9% over.", "cell": {"atoms": "Ga24 Zn48 O84", "side_Å": 12.62, "film's_density_g/cm³": 5.14}, "site": "cell 7, site 122 (Ga3), an O that was chosen at random, apart from its cell's others, but its defect then led to a lower form of the cell, in which it needn't be a typical one", "that_O_in_the_perfect_film": {"its_metals_(and_how_many_O_each_has)": "Ga at 1.83 Å (4 O), Ga at 1.87 Å (4 O), Ga at 1.99 Å (5 O)", "Bader_charge_e": -1.32, "electron's_potential_energy_over_the_mean_at_O_eV": -0.06}, "cell's_gap_eV": {"r²SCAN": 1.6, "HSE06": 2.85, "DD-PBE0": 4.07, "HISS": 3.75, "HSE06, relaxed": 2.86}, "calculated_static_permittivity_in_the_correction": 10.6, "charges": [{"charge": "+1", "starting_structures": "28, of which 2 went to another place or bonding", "hydrogen_is": "H on metal", "hydrogen": [{"nearest_O_Å": 2.72, "its_metals": "Ga at 1.62 Å (3 O), Zn at 1.73 Å (3 O)", "Bader_charge_e": -0.43}], "from_the_chosen_site_Å": 2.12, "film's_change": {"furthest_move": "O by 1.20 Å", "move_over_0.5_Å": "1 O, 2 Zn and 3 Ga", "bonds_broken": "3 Zn–O", "bonds_made": "2 Ga–O and 1 Zn–O"}, "H's_wavenumbers_cm⁻¹": [1725, 1117, 598], "of_which_the_images'_correction_in_r²SCAN_eV": 0.12, "a_lower_form_one_hop_away": {"hop": "the O about the H rearrange", "barrier_in_r²SCAN_eV": 0.31}, "to_add_for_a_free_energy_eV": {"note": "Those two gases can't be in equilibrium together. In H₂, water sets a far lower potential for O, which wasn't calculated."}}, {"charge": "0", "starting_structures": "12, of which 7 gave electrons to the conduction band", "hydrogen_is": "H on metal", "hydrogen": [{"nearest_O_Å": 2.647, "its_metals": "Ga at 1.55 Å (3 O)", "Bader_charge_e": -0.39}], "trapped_electrons": {"of_the_highest_filled_level": "Ga with 3 O has 29% (and gains 0.53 e), Ga with 4 O has 8% (and gains 0.14 e)", "closest_of_those_metals": "Ga–Ga at 3.04 Å, against 3.30 in the perfect film"}, "from_the_chosen_site_Å": 1.93, "film's_change": {"furthest_move": "O by 0.76 Å", "move_over_0.5_Å": "1 O and 1 Ga", "bonds_broken": "1 Zn–O", "bonds_made": "1 Zn–O"}, "trapped_electrons'_Kohn–Sham_level_eV": {"r²SCAN": -0.15, "HSE06": -0.73, "DD-PBE0": -1.79, "HISS": -1.28, "HSE06, relaxed": -0.77}}, {"charge": "−1", "starting_structures": "49, of which 26 gave electrons to the conduction band, 5 trapped their charge elsewhere in the film and 4 went to another place or bonding", "hydrogen_is": "H on metal", "hydrogen": [{"nearest_O_Å": 2.771, "its_metals": "Ga at 1.54 Å (3 O)", "Bader_charge_e": -0.39}], "trapped_electrons": {"of_the_highest_filled_level": "Ga with 3 O has 23% (and gains 0.79 e), Ga with 4 O has 13% (and gains 0.39 e)", "closest_of_those_metals": "Ga–Ga at 2.56 Å, against 3.30 in the perfect film"}, "from_the_chosen_site_Å": 1.99, "film's_change": {"furthest_move": "Ga by 0.73 Å", "move_over_0.5_Å": "2 Ga, 1 O and 2 Zn", "bonds_broken": "1 Zn–O", "bonds_made": "1 Zn–O"}, "H's_wavenumbers_cm⁻¹": [1961, 662, 597], "trapped_electrons'_Kohn–Sham_level_eV": {"r²SCAN": -0.17, "HSE06": -0.81, "DD-PBE0": -1.86, "HISS": -1.33}, "of_which_the_images'_correction_in_r²SCAN_eV": 0.15, "to_add_for_a_free_energy_eV": {"for its H, against 0.05 bar of H₂": {"100 °C": 0.31}, "note": "Those two gases can't be in equilibrium together. In H₂, water sets a far lower potential for O, which wasn't calculated."}}], "notes": ["Adding this defect and undoing it lowered the cell by 0.47 eV in r²SCAN, so the search began again from the lower cell, in which the chosen O may have moved, and all values are counted from that.", "At charge 0, in r²SCAN, the highest filled level lies over the conduction edge or within 0.6 eV of it, so in a larger cell the band may take its electrons.", "At charge −1, in r²SCAN, the highest filled level lies over the conduction edge or within 0.3 eV of it, so in a larger cell the band may take its electrons.", "At charge −1, a start whose charge was trapped further off, and so doesn't count as this defect's, lay 0.4 eV lower in the search."], "note_on_the_runs": "A run of rough relaxations has up to four, with the time of all and the steps of the longest.", "run_times": ["rough r²SCAN relaxations of a search, in our DFT code, 97 runs (156 atoms): 77 to 2,719 s each on 4 vCPUs (AMD EPYC, AMD EPYC 9755, Intel Xeon).", "relaxations with a learned potential, and not DFT, 5 runs (156 atoms): 5 to 8 s each on one shared H100.", "r²SCAN relaxation and single point, in our DFT code, 2 runs (156 atoms): 229 to 259 s each on 8 vCPUs (AMD EPYC, AMD EPYC 9755).", "rough r²SCAN relaxations of a search, in our DFT code, 6 runs (156 atoms): 63 to 960 s each on 8 vCPUs (AMD EPYC 9755).", "rough r²SCAN relaxations of a search, in our DFT code, 31 runs (156 atoms): 10 to 54 s each on one H100.", "r²SCAN relaxation and single point, in our DFT code, 3 runs (156 atoms): 12 to 29 s each on one H100.", "single points in HSE06, DD-PBE0, HISS, with the search for lower states, in our DFT code, 4 runs (156 atoms): 35 to 142 s each on one H100.", "HSE06 relaxation and single point, in our DFT code, 4 runs (156 atoms): 22 to 56 s each on one H100.", "r²SCAN force constants by finite differences, in our DFT code, 3 runs (156 atoms): 215 to 398 s each on 8 vCPUs (AMD EPYC, AMD EPYC 9755, Intel Xeon).", "the molecule O₂ in each method, in our DFT code (2 atoms): 43 s on one H200.", "the molecule H₂ in each method, in our DFT code (2 atoms): 42 s on one H200.", "rough r²SCAN relaxations of a search, in our DFT code (156 atoms): 7 s on one H200.", "single points in r²SCAN, HSE06, DD-PBE0, HISS, with the search for lower states, in our DFT code (156 atoms): 113 s on one H100.", "single points in HSE06, with the search for lower states, in our DFT code (156 atoms): 35 s on one H100.", "r²SCAN relaxation and single point, in our DFT code (156 atoms): 10 s on one H200."]}